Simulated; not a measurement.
{"formula": "Y2CoAuC", "space_group": "P4/mmm", "property": "band gap", "method": {"name": "HSE06, without phonons or spin–orbit coupling", "program": "dft", "known_error": "In our tests HSE06 closed several narrow gaps, of up to 0.3 eV, and an optical one of 0.75 eV. A zero can also be false where the real crystal has a lower symmetry."}, "notes": ["The remaining notes are on the crystal's structure and ground state.", "r²SCAN can give a metal moments that are too large, or that the real one lacks, and can choose the wrong order."], "structure": {"cell": {"a": 5.004, "c": 3.631}, "sites": [["Y", "2e", 0, 0.5, 0.5], ["Co", "1a", 0, 0, 0], ["Au", "1c", 0.5, 0.5, 0], ["C", "1b", 0, 0, 0.5]], "relaxed_in": "r²SCAN", "starting_structure": "a calculated one from the Open Quantum Materials Database"}, "values": {"band_gap_eV": 0.0}, "ground_state": {"method": "r²SCAN", "program": "dft", "energy_above_hull_meV_per_atom": 0, "band_gap_eV": 0.0, "band_gap_with_spin_orbit_eV": 0.0, "magnetic_order": "antiferromagnetic"}, "run_times": {"this_property": ["HSE06 single point with band energies (10 atoms, 108 k-points, bands at 9 k-points, spin-polarised): 18 min on 16 vCPUs (AMD EPYC).", "HSE06 single point (10 atoms, 108 k-points, spin-polarised): 7.5 min on 16 vCPUs (AMD EPYC).", "Together these used 6.7 vCPU-hours."]}}